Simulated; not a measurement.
{"formula": "As2S3", "space_group": "R-3m", "property": "electric field gradients and quadrupole couplings", "method": {"name": "r²SCAN+rVV10", "program": "dft", "known_error": "In our tests on 74 crystals, 83 quadrupole couplings of various elements lay typically 10% from the measured ones, and within 25% four times in five, though small ones can be far off."}, "notes": ["The gradients are for atoms at rest. Vzz is the tensor's principal value of largest size. A coupling is the size of eQVzz/h, for the isotope's tabulated quadrupole moment Q (Stone, IAEA, INDC(NDS)-0833, 2021). A site's number counts its element's sites in the structure's order."], "caution": "The crystal's structure or ground state is in some doubt; see the notes after the results.", "structure": {"cell": {"a": 3.609, "c": 27.071}, "sites": [["As", "6c", 0, 0, 0.3955], ["S", "3a", 0, 0, 0], ["S", "6c", 0, 0, 0.2211]], "relaxed_in": "r²SCAN+rVV10", "starting_structure": "a calculated one from the Open Quantum Materials Database"}, "values": {"sites": {"As": {"Vzz_1e21_V_per_m2": -0.2, "asymmetry": 0.0, "Vzz_axis": "along c", "isotope": "75As", "quadrupole_coupling_size_MHz": 1.51, "highest_NQR_line_MHz": 0.755}, "S1": {"Vzz_1e21_V_per_m2": 4.89, "asymmetry": 0.0, "isotope": "33S", "quadrupole_coupling_size_MHz": 8.21, "highest_NQR_line_MHz": 4.1}, "S2": {"Vzz_1e21_V_per_m2": -3.97, "asymmetry": 0.0, "isotope": "33S", "quadrupole_coupling_size_MHz": 6.67, "highest_NQR_line_MHz": 3.33}}}, "measured": ["Measured on As2S3 (P21/c): NQR frequency 71.94 MHz (for As, the higher of two lines of ⁷⁵As, at room temperature, by spin-echo nuclear quadrupole resonance, on a coarse powder)."], "ground_state": {"method": "r²SCAN+rVV10", "program": "dft", "energy_above_hull_meV_per_atom": 100, "magnetic_order": "none"}, "notes_on_the_results": {"notes": ["By Löwdin's projections, As's p orbital along the axis of Vzz holds 0.86 electrons, and the two across it 0.86 each on average. These counts move charge from anions to cations, so they compare only between sites with like neighbours, and to about 0.03 electron. In our tests an imbalance of under 0.2 electron followed the gradient poorly.", "The remaining notes are on the crystal's structure and ground state.", "The crystal lies 100 meV per atom above another structure of this formula, a measured one (COD 9008211) in space group P2_1/c.", "At its size, the gap in r²SCAN+rVV10 is typically 20 to 40% too narrow, by our tests, and can be under half the real one."]}, "run_times": {"this_property": ["r²SCAN+rVV10 single point with electric field gradients (5 atoms, 432 k-points): 8 s on 4 vCPUs (AMD EPYC).", "r²SCAN+rVV10 single point (5 atoms, 432 k-points): 9 s on 4 vCPUs (AMD EPYC).", "Together these used 68 vCPU-seconds."]}}